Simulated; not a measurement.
{"formula": "Ti3WAl2", "space_group": "P4/mmm", "property": "relaxed structure and formation energy", "method": {"name": "r²SCAN", "program": "dft", "known_error": "On alloys and other crystals with few anions or none in our tests, it missed measured formation enthalpies by 0.05 eV per atom and volumes by 1.5% on average. Its competing phases and elements may have used any of our builds. Put on one zero, their energies agreed within 0.13 meV per atom in nine of ten, but about one magnetic run in fifty ended in another state."}, "notes": ["A learned potential took the relaxation's first steps, and DFT finished it. No distortion of lower symmetry was looked for, except any that an order of spins or orbitals brings, so the crystal may be unstable against one.", "The values with spin–orbit coupling rest on a further run, with no atom moved and the spins started along c. All the others leave it out.", "The hull is built from a list of measured and predicted phases of these elements, in the same method. Most of those were relaxed by a learned potential and then loosely by DFT, which in a few left the potential's cell as it was.", "In our tests the cohesive energies of 22 transition metals missed by 0.4 eV per atom on average, and a compound carries its elements' errors in proportion.", "The states at the Fermi level are averaged over about 0.1 eV.", "A label such as Ti1 counts that element's sites, in the structure's order.", "The formation energy is relative to ω-Ti (lower in r²SCAN than its usual form), bcc W and fcc Al.", "Our list of phases has no other structure of this formula, so none was compared."], "caution": "Some of these results are doubtful; see the notes after them.", "structure": {"cell": {"a": 3.236, "c": 9.226}, "sites": [["Ti", "1a", 0, 0, 0], ["Ti", "2g", 0, 0, 0.3424], ["W", "1d", 0.5, 0.5, 0.5], ["Al", "2h", 0.5, 0.5, 0.1744]], "relaxed_in": "r²SCAN", "before_relaxation": {"source": "a calculated one from the Alexandria database", "space_group": "P4/mmm", "cell": {"a": 3.244, "c": 9.254}, "sites": [["Ti", "1a", 0, 0, 0], ["Ti", "2g", 0, 0, 0.3424], ["W", "1d", 0.5, 0.5, 0.5], ["Al", "2h", 0.5, 0.5, 0.1744]]}}, "values": {"formation_energy_eV_per_atom": -0.323, "energy_above_hull_meV_per_atom": 21, "cohesive_energy_eV_per_atom": 5.19, "band_gap_eV": 0.0, "states_at_fermi_level_per_eV_per_atom": 0.47, "unenhanced_sommerfeld_coefficient_mJ_per_K2_per_mol_of_atoms": 1.11, "density_g_per_cm3": 6.56, "volume_Å3_per_atom": 16.1, "magnetic_order": "antiferromagnetic", "kind_of_order_is_decided_in_this_method": false, "net_moment_μB_per_formula_unit": 0.0, "formation_energy_with_spin_orbit_eV_per_atom": -0.316, "band_gap_with_spin_orbit_eV": 0.0, "states_at_fermi_level_with_spin_orbit_per_eV_per_atom": 0.49, "dimensions_of_bonding": 3, "is_polar": false, "nearest_neighbours_Å": {"Ti–W": 2.71, "Ti–Al": 2.76}, "neighbours": {"Ti1": "8 Al at 2.80 Å and 6 Ti (2 at 3.16 and 4 at 3.24 Å)", "Ti2": "4 W at 2.71 Å, 4 Al at 2.76 Å and 6 Ti (1 at 2.91, 1 at 3.16 and 4 at 3.24 Å)", "W": "8 Ti at 2.71 Å, 2 Al at 3.00 Å and 4 W at 3.24 Å", "Al": "8 Ti (4 at 2.76 and 4 at 2.80 Å), 1 W at 3.00 Å and 5 Al (1 at 3.22 and 4 at 3.24 Å)"}, "lowest_mixture_of_other_formulas": [{"formula": "Ti2WAl", "space_group": "P4/mmm", "share_of_atoms": 0.667, "formation_energy_eV_per_atom": -0.294, "structure_is_from": "OQMD"}, {"formula": "TiAl", "space_group": "P4/mmm", "share_of_atoms": 0.333, "formation_energy_eV_per_atom": -0.444, "structure_is_from": "the Materials Project"}], "energy_above_that_mixture_meV_per_atom": 21}, "notes_on_the_results": {"notes": ["The magnetic order is undecided, since the lowest states are too close to rank with confidence. Only some starts reach its moments, and DFT often gives such a metal moments that the real one lacks, so this one's may not be real."]}, "run_times": {"relaxation_and_ground_state": ["The learned potential PET-MAD, first guess at the structure, which DFT may not use (6 atoms): 17 s on 4 vCPUs (AMD EPYC).", "r²SCAN single point, 13 runs: from 7 s (6 atoms, 324 k-points, light settings) to 73 s (12 atoms, 200 k-points, spin-polarised, light settings) on 4 vCPUs (AMD EPYC), summing to 5.5 min.", "r²SCAN single point (12 atoms, 484 k-points, spin-polarised): 16 s on 16 vCPUs (AMD EPYC).", "r²SCAN relaxation (6 atoms, 384 k-points, spin-polarised, 5 steps): 10 s on 16 vCPUs (AMD EPYC).", "r²SCAN single point with band energies (12 atoms, 484 k-points, bands at 141 k-points, spin-polarised): 18 s on 16 vCPUs (AMD EPYC).", "r²SCAN single point with density of states (12 atoms, 98 k-points, 784-point k-mesh for the density of states, spin-polarised): 14 s on 16 vCPUs (AMD EPYC).", "r²SCAN+SOC single point with density of states (12 atoms, 98 k-points, 784-point k-mesh for the density of states): 40 s on 16 vCPUs (AMD EPYC).", "Together these used 49 vCPU-minutes."]}}